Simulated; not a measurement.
{"formula": "Bi6ZnP2O14F2", "space_group": "C2/c", "property": "Bader charges", "method": {"name": "r²SCAN, with Bader's analysis of the density", "program": "our DFT code", "known_error": "In our tests on over 100 crystals, our DFT code's and VASP's mean charges of an element differed by 0.01 e in the median, and by about 0.3 e at most, in perchlorates, where our DFT code's match a calculation with all the electrons."}, "notes": ["Sites are numbered by element in the order of the structure's list, and are given only where an element's atoms differ by 0.05 e or more.", "A Bader charge is not an oxidation state: in a salt it's usually smaller, and in an alloy it also counts how the atoms share the space.", "Our own script averages the atoms' charges, and gives any maximum of the density on a bond between two like atoms of a non-metal or metalloid to those atoms.", "The values leave out spin–orbit coupling.", "The remaining notes are on the crystal's structure and ground state.", "With spin–orbit coupling a gap in r²SCAN is usually too narrow, so it needn't be nearer the real one than the gap without."], "caution": "The crystal's structure or ground state is in some doubt; see the notes after the results.", "structure": {"cell": {"a": 16.751, "b": 5.598, "c": 16.753, "beta": 109.24}, "sites": [["Bi", "8f", 0.0626, 0.3944, 0.1686], ["Bi", "8f", 0.104, 0.0738, 0.825], ["Bi", "8f", 0.2029, 0.0607, 0.6695], ["Zn", "4a", 0, 0, 0], ["P", "8f", 0.1299, 0.483, 0.4964], ["O", "4e", 0, 0.1875, 0.25], ["O", "4e", 0, 0.706, 0.25], ["O", "8f", 0.0666, 0.033, 0.1137], ["O", "8f", 0.0736, 0.3064, 0.9595], ["O", "8f", 0.0922, 0.2463, 0.4588], ["O", "8f", 0.1678, 0.4833, 0.5927], ["O", "8f", 0.1673, 0.1956, 0.2584], ["O", "8f", 0.1698, 0.2951, 0.7552], ["F", "8f", 0.2101, 0.4829, 0.9659]], "relaxed_in": "r²SCAN", "starting_structure": "a calculated one from the Materials Project"}, "values": {"mean_charges_e": {"Bi": 1.98, "Zn": 1.39, "P": 3.86, "O": -1.37, "F": -0.86}, "charges_of_unlike_sites_e": {"O1": -1.25, "O2": -1.24, "O3": -1.25, "O4": -1.56, "O5": -1.55, "O6": -1.54, "O7": -1.24, "O8": -1.24}, "mean_basin_volumes_Å3": {"Bi": 19.7, "Zn": 9.8, "P": 2.9, "O": 14.6, "F": 16.3}}, "ground_state": {"method": "r²SCAN", "program": "our DFT code", "energy_above_hull_meV_per_atom": 77, "magnetic_order": "none"}, "notes_on_the_results": {"notes": ["The remaining notes are on the crystal's structure and ground state.", "The ground state's band edges weren't searched for again with spin–orbit coupling, so its gap with that may be too wide.", "Without spin–orbit coupling, a wide gap in r²SCAN of an oxide of Bi is typically within about 10% of the measured edge of absorption."]}, "run_times": {"this_property": ["Our DFT code, r²SCAN single point with Bader charges (50 atoms, 80 k-points): 66 s on 16 vCPUs (AMD EPYC)."]}}